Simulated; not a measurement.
{"formula": "Sc7Al3", "space_group": "Immm", "property": "magnetic ordering temperature, exchange couplings and magnons", "method": {"name": "r²SCAN linear response, with a classical Monte Carlo", "program": "The DFT code and UppASD 6.0.2"}, "notes": ["The spins are turned slightly, with all the electrons free to relax, and the energy is mapped on E = −Σ J e·e over pairs of unit vectors, so a positive J favours parallel spins.", "The response is on a k-mesh of 576 points, with 112 empty bands and a smearing of 0.1 eV.", "The model leaves out anisotropy, which can hold a collinear order against a small gain.", "The Curie–Weiss temperature is much rougher than an ordering temperature, and can have the wrong sign where couplings compete.", "A coupling's neighbours are the number of such pairs that an atom of its first site has, on average.", "An element's sites are numbered as they come in the structure."], "caution": "Some of these results are doubtful; see the notes after them.", "structure": {"cell": {"a": 4.748, "b": 6.2, "c": 14.668}, "sites": [["Sc", "2a", 0, 0, 0], ["Sc", "4j", 0.5, 0, 0.2994], ["Sc", "8l", 0, 0.2466, 0.3901], ["Al", "2d", 0.5, 0, 0.5], ["Al", "4i", 0, 0, 0.1985]], "relaxed_in": "r²SCAN", "starting_structure": "a calculated one from the Alexandria database"}, "values": {"curie_temperature_K": null, "mean_field_temperature_K": null, "curie_weiss_temperature_K": 224, "model_keeps_the_order": false, "magnon_bandwidth_meV": null, "mean_spins_with_what_they_induce_μB": {"Sc3": 0.75}, "chief_couplings": [{"pair": "Sc3–Sc3", "distance_Å": 3.06, "neighbours": 1, "J_meV": 25.3}, {"pair": "Sc3–Sc3", "distance_Å": 3.14, "neighbours": 1, "J_meV": 0.32}, {"pair": "Sc3–Sc3", "distance_Å": 3.22, "neighbours": 1, "J_meV": 13.8}, {"pair": "Sc3–Sc3", "distance_Å": 4.5, "neighbours": 1, "J_meV": -6.1}, {"pair": "Sc3–Sc3", "distance_Å": 4.75, "neighbours": 2, "J_meV": 5.6}, {"pair": "Sc3–Sc3", "distance_Å": 4.75, "neighbours": 2, "J_meV": 1.1}, {"pair": "Sc3–Sc3", "distance_Å": 5.65, "neighbours": 2, "J_meV": 4.0}, {"pair": "Sc3–Sc3", "distance_Å": 5.74, "neighbours": 2, "J_meV": 2.0}, {"pair": "Sc3–Sc3", "distance_Å": 6.5, "neighbours": 2, "J_meV": -2.1}]}, "ground_state": {"method": "r²SCAN", "program": "dft", "energy_above_hull_meV_per_atom": 16, "magnetic_order": "ferromagnetic", "kind_of_order_is_decided_in_this_method": false}, "notes_on_the_results": {"notes": ["In this calculation it is a metal. The moments on Sc1 (0.22 μB) and Sc2 (0.20 μB) count as induced, and not as spins.", "All of one atom's couplings add up to: Sc3 +57.9 meV. The model fades them out between 7 and 14 Å, and each sum is of the faded ones, though the chief couplings are given whole.", "Cooled in UppASD, the model ends in a spiral with a period of about 16 Å, 2.6 meV per spin below this order. That gain is 8.3% of the cooled state's energy. In that state the Sc3–Sc3 pairs at 4.50 Å that are parallel in this order have a mean cosine of −0.80, and the Sc3–Sc3 pairs at 6.99 Å that are parallel in this order have a mean cosine of −0.81.", "In a classical Monte Carlo (UppASD) the cooled state orders at 106 K, against 244 K in mean field. Since that state isn't the collinear order that was calculated, neither of its temperatures is given as a value. Couplings from small turns may not hold so far from the calculated order, so they suggest only that turning some spins would lower it. Moments this small change their size as they turn, which the model leaves out, so the temperatures may be wrong by a factor of two or more.", "The remaining notes are on the crystal's structure and ground state.", "The magnetic order is undecided, since the lowest states are too close to rank with confidence. DFT often gives a metal weak moments that the real one lacks, so this one's may not be real."]}, "run_times": {"this_property": ["r²SCAN single point (10 atoms, 72 k-points, spin-polarised, light settings): 13 s on 4 vCPUs (AMD EPYC).", "r²SCAN single point with exchange couplings (10 atoms, 576 k-points, spin-polarised): 43 min on 16 vCPUs (AMD EPYC).", "UppASD, classical Heisenberg Monte Carlo temperature scan with the model's ground state (4 spins and 424 couplings per cell, supercells of some thousands of spins): 50 s on 16 vCPUs (Intel Xeon).", "Together these used 12 vCPU-hours."]}}